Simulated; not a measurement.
{"formula": "K2In2SnSe6", "space_group": "C2/m", "property": "relaxed structure and formation energy", "method": {"name": "r²SCAN+rVV10", "program": "dft"}, "notes": ["A learned potential took the relaxation's first steps, and DFT finished it. No distortion of lower symmetry was looked for, except any that an order of spins or orbitals brings, so the crystal may be unstable against one.", "The values with spin–orbit coupling rest on a further run, with no atom moved. All the others leave it out.", "The hull is built from a list of measured and predicted phases of these elements, in the same method. Most of those were relaxed by a learned potential and then loosely by DFT, which in a few left the potential's cell as it was.", "A label such as Se1 counts that element's sites, in the structure's order.", "The formation energy is relative to bcc K, fcc In, grey Sn and trigonal Se.", "Our list of phases has no other structure of this formula, so none was compared.", "The gap in r²SCAN+rVV10 is typically 20 to 30% too narrow, by our tests."], "values": {"formation_energy_eV_per_atom": -0.902, "energy_above_hull_meV_per_atom": 26, "cohesive_energy_eV_per_atom": 3.34, "band_gap_eV": 1.4, "gap_is_direct": false, "least_direct_gap_eV": 1.52, "density_g_per_cm3": 4.74, "volume_Å3_per_atom": 28.7, "magnetic_order": "none", "formation_energy_with_spin_orbit_eV_per_atom": -0.9, "band_gap_with_spin_orbit_eV": 1.37, "least_direct_gap_with_spin_orbit_eV": 1.51, "dimensions_of_bonding": 3, "is_polar": false, "nearest_neighbours_Å": {"Sn–Se": 2.7, "In–Se": 2.76, "K–Se": 3.28}, "neighbours": {"K": "6 Se (4 at 3.28 and 2 at 3.29 Å)", "In": "6 Se (2 at 2.76, 2 at 2.77 and 2 at 2.78 Å) [InSe₆ octahedron, angles 86 to 93°]", "Sn": "6 Se (2 at 2.70 and 4 at 2.72 Å) [SnSe₆ octahedron]", "Se1": "1 Sn at 2.70 Å, 2 In at 2.78 Å and 2 K at 3.28 Å", "Se2": "1 Sn at 2.72 Å, 2 In at 2.76 and 2.77 Å and 2 K at 3.28 and 3.29 Å"}, "shortest_distances_of_other_pairs_Å": {"In–In": 3.92, "In–Sn": 3.92, "K–K": 3.93}, "lowest_mixture_of_other_formulas": [{"formula": "KInSe2", "space_group": "I4/mcm", "share_of_atoms": 0.727, "formation_energy_eV_per_atom": -1.109, "structure_is_by_analogy": true}, {"formula": "SnSe2", "space_group": "P-3m1", "share_of_atoms": 0.273, "formation_energy_eV_per_atom": -0.443, "structure_is_from": "the Materials Project"}], "energy_above_that_mixture_meV_per_atom": 26}, "structure": {"cell": {"a": 6.838, "b": 11.856, "c": 8.133, "beta": 106.77}, "sites": [["K", "4g", 0, 0.1679, 0], ["In", "4h", 0, 0.3306, 0.5], ["Sn", "2c", 0, 0, 0.5], ["Se", "4i", 0.2609, 0, 0.3058], ["Se", "8j", 0.2327, 0.1631, 0.6984]], "relaxed_in": "r²SCAN+rVV10", "before_relaxation": {"source": "a calculated one from the Alexandria database", "space_group": "C2/m", "cell": {"a": 6.947, "b": 12.029, "c": 8.299, "beta": 106.64}, "sites": [["K", "4g", 0, 0.1672, 0], ["In", "4h", 0, 0.33, 0.5], ["Sn", "2c", 0, 0, 0.5], ["Se", "4i", 0.2611, 0, 0.3088], ["Se", "8j", 0.2312, 0.1636, 0.6964]]}}, "notes_on_the_results": {"notes": ["Through its 6 Se, In shares edges with 3 In and 3 Sn. Through its 6 Se, Sn shares edges with 6 In. That count leaves out K.", "The KInSe₂ in the mixture lies 14 meV per atom below a measured form, which is in space group C2/c (COD 1526917).", "No moments survive from a start with parallel spins.", "The band gap is indirect, from a point near k = (0.28, 0, 0.1) to the zone-boundary point k = (0.5, 0.5, −0.5). The least direct gap lies at the zone-boundary point k = (0, 1, 0). Here k is in the reciprocal axes of the conventional cell."], "on_the_method": {"known_error": "On compounds with a large volume per atom in our tests, it missed measured formation enthalpies by 0.06 eV per atom and volumes by 1.7% on average. Its competing phases and elements may have used any of our builds. Put on one zero, their energies agreed within 0.13 meV per atom in nine of ten, but about one magnetic run in fifty ended in another state."}}, "run_times": {"relaxation_and_ground_state": ["The learned potential PET-MAD, first guess at the structure, which DFT may not use (11 atoms): 13 s on 4 vCPUs (AMD EPYC).", "r²SCAN+rVV10 single point, 2 runs (11 atoms): 10 s (3×3×3 k-mesh) and 21 s (30 k-points, spin-polarised) on 4 vCPUs (Intel Xeon).", "r²SCAN+rVV10 single point (11 atoms, 180 k-points): 10 s on 16 vCPUs (Intel Xeon).", "r²SCAN+rVV10 relaxation (11 atoms, 30 k-points, 5 steps): 14 s on 16 vCPUs (Intel Xeon).", "r²SCAN+rVV10 single point with band energies, 2 runs (11 atoms, 30 k-points): 9 s (bands at 77 k-points) and 11 s (bands at 60 k-points) on 16 vCPUs.", "r²SCAN+rVV10 single point with band energies (11 atoms, 30 k-points, bands at 10 k-points): 13 s on 4 vCPUs (Intel Xeon).", "r²SCAN+rVV10+SOC single point with band energies (11 atoms, 3×3×3 k-mesh, bands at 11 k-points): 23 s on 16 vCPUs (Intel Xeon).", "Together these used 22 vCPU-minutes."]}}